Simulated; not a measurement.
{"formula": "Zn(AsF6)2", "space_group": "P-1", "property": "Seebeck coefficient against doping and temperature", "of": {"carriers": "holes"}, "method": {"name": "Boltzmann equation at a constant relaxation time, on r²SCAN's bands with spin–orbit coupling and without rVV10", "program": "The DFT code and BoltzTraP2 26.3.1", "known_error": "In our only tests with gaps over 1 eV in r²SCAN, on three oxides and TiCoSb, whose gaps reach 2.2 eV, it fell short of all 14 measured coefficients, typically by a third."}, "notes": ["BoltzTraP2 interpolated the bands from 220 k-points that symmetry leaves distinct, and misses further points near the edges by about 2 meV.", "Each mass is that of one parabolic band with as many holes and the same conductivity or Seebeck coefficient.", "The values without an axis are for grains of all orientations side by side. In so low a symmetry the axes are the conductivity's principal ones, which are found anew at each doping and temperature.", "While one sign of carrier conducts, the coefficient depends on how the relaxation time changes with energy, and not on its length. The second set of values has scattering in proportion to the density of states, which in doped crystals missed measurements by more, nearly always falling short, and sometimes had the wrong sign.", "Doping only moves the Fermi level in the static crystal's bands, which is crude at 10²¹ per cm³. Phonon drag and polarons are left out, and whether the crystal can be so doped or so heated isn't calculated.", "The remaining notes are on the crystal's structure and ground state.", "The gap of a halide in r²SCAN+rVV10 is typically 25 to 35% too narrow, by our tests."], "caution": "Some of these results are doubtful; see the notes after them.", "values": {"net_doping_per_cm3": [1e+18, 1e+19, 1e+20, 1e+21], "seebeck_coefficient_microvolt_per_K": {"300 K": [794, 596, 397, 200], "600 K": [853, 655, 457, 258], "900 K": [894, 696, 497, 299]}, "seebeck_coefficient_with_scattering_by_density_of_states_microvolt_per_K": {"300 K": [738, 540, 343, 155], "600 K": [822, 623, 425, 228], "900 K": [872, 674, 475, 278]}, "seebeck_coefficient_by_axis_microvolt_per_K": {"best conducting": {"300 K": [787, 589, 391, 194], "600 K": [845, 646, 448, 249], "900 K": [883, 685, 487, 288]}, "second": {"300 K": [806, 608, 409, 209], "600 K": [858, 660, 462, 263], "900 K": [896, 698, 500, 301]}, "third": {"300 K": [794, 595, 398, 204], "600 K": [869, 671, 472, 275], "900 K": [916, 718, 520, 322]}}, "conductivity_over_relaxation_time_1e18_per_ohm_m_s": {"300 K": [0.0033, 0.033, 0.32, 2.9], "600 K": [0.0016, 0.016, 0.16, 1.5], "900 K": [0.001, 0.01, 0.1, 0.96]}, "conductivity_over_relaxation_time_by_axis_1e18_per_ohm_m_s": {"best conducting": {"300 K": [0.0052, 0.052, 0.51, 4.6], "600 K": [0.0025, 0.025, 0.24, 2.3], "900 K": [0.0014, 0.014, 0.14, 1.4]}, "second": {"300 K": [0.003, 0.03, 0.29, 2.8], "600 K": [0.0016, 0.016, 0.16, 1.5], "900 K": [0.00099, 0.0099, 0.099, 0.95]}, "third": {"300 K": [0.0016, 0.016, 0.16, 1.4], "600 K": [0.00084, 0.0084, 0.084, 0.79], "900 K": [0.00057, 0.0057, 0.057, 0.55]}}, "fermi_level_below_the_valence_band_top_eV": {"300 K": [-0.19, -0.13, -0.07, 0.0], "600 K": [-0.43, -0.32, -0.2, -0.07], "900 K": [-0.7, -0.52, -0.34, -0.16]}, "conductivity_mass_in_electron_masses": {"300 K": [8.7, 8.7, 8.8, 9.6], "600 K": [17, 17, 17, 19], "900 K": [28, 28, 28, 29]}, "seebeck_mass_in_electron_masses": {"300 K": [10, 10, 10, 9.6], "600 K": [8.1, 8.1, 8.1, 7.8], "900 K": [7.4, 7.4, 7.4, 7.3]}, "highest_power_factor_over_relaxation_time_1e10_W_per_m_K2_s": {"300 K": 12, "600 K": 10, "900 K": 8.6}, "doping_at_that_power_factor_per_cm3": {"300 K": 1e+21, "600 K": 1e+21, "900 K": 1e+21}, "seebeck_coefficient_at_that_power_factor_microvolt_per_K": {"300 K": 200, "600 K": 258, "900 K": 299}, "gap_of_these_bands_eV": 5.38}, "structure": {"cell": {"a": 4.804, "b": 5.192, "c": 8.325, "alpha": 74.56, "beta": 89.83, "gamma": 62.46}, "sites": [["Zn", "1a", 0, 0, 0], ["As", "2i", 0.2598, 0.5072, 0.7388], ["F", "2i", 0.0206, 0.2723, 0.4304], ["F", "2i", 0.0051, 0.7221, 0.8674], ["F", "2i", 0.0758, 0.2701, 0.7987], ["F", "2i", 0.437, 0.7295, 0.7132], ["F", "2i", 0.4753, 0.7338, 0.0648], ["F", "2i", 0.4846, 0.736, 0.3586]], "relaxed_in": "r²SCAN+rVV10", "starting_structure": "a guess, made by putting other elements into another crystal's structure, and relaxing or resizing it with learned potentials"}, "ground_state": {"method": "r²SCAN+rVV10", "program": "dft", "energy_above_hull_meV_per_atom": 0, "magnetic_order": "none"}, "notes_on_the_results": {"notes": ["The holes are so heavy that they may hop rather than move in bands, which the calculation assumes.", "The bands have a gap of 5.38 eV, against a gap of 5.38 eV without spin–orbit coupling.", "Within 0.3 eV of their top, the valence bands have maxima at the zone-boundary point k = (0.5, 0, −0.5) (one valley), at the zone-boundary point k = (0.5, 0.5, 0.5) (one valley), at a point near k = (0.61, 0.24, −0.13) (2 valleys, 0.09 eV lower), at a point near k = (0.23, 0.14, −0.04) (2 valleys, 0.18 eV lower) and further off at other points. Here k is in the reciprocal axes of the conventional cell. Valleys with a barrier of under 15 meV between them count as one.", "The highest power factor is sought among the dopings of 10¹⁷ to 10²¹ per cm³ that give the coefficient the carriers' own sign, and leave the Fermi level within 0.5 eV of the gap. At 300, 600 and 900 K it is still rising at one of those limits."]}, "run_times": {"this_property": ["r²SCAN single point (15 atoms, 60 k-points): 11 s on 4 vCPUs (AMD EPYC).", "r²SCAN single point (15 atoms, 224 k-points): 12 s on 16 vCPUs (AMD EPYC).", "r²SCAN single point with band energies, 2 runs (15 atoms, 60 k-points): 5 s (bands at 51 k-points) and 9 s (bands at 192 k-points) on 16 vCPUs (AMD EPYC).", "r²SCAN single point with band energies (15 atoms, 60 k-points, bands at 15 k-points): 10 s on 4 vCPUs (AMD EPYC).", "r²SCAN+SOC single point with band energies, 3 runs (15 atoms, 60 k-points): from 8 s (bands at 20 k-points) to 29 s (bands at 114 k-points) on 16 vCPUs, summing to 54 s.", "BoltzTraP2, band interpolation and Boltzmann transport (15 atoms, 17 bands, 220 irreducible k-points): 14 s on 4 vCPUs (AMD EPYC).", "BoltzTraP2, band interpolation and search for valleys (15 atoms, 17 bands, 220 irreducible k-points): 6 s on 4 vCPUs (AMD EPYC).", "Together these used 24 vCPU-minutes."]}}